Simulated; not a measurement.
{"formula": "Sc3MgPt2", "space_group": "Pmc2_1", "property": "orbital make-up of the electronic states", "method": {"name": "r²SCAN, with Löwdin's projections of the states", "program": "our DFT code", "known_error": "In our tests on 61 crystals, our DFT code and VASP agreed within 0.05 eV on a centre and 1 point on a share nine times in ten, but another choice of orbitals often changes a share by 10 to 60% of itself, and typically moves a centre by 0.1 eV, or by 0.3 for an early metal's d and 0.7 for a metal's p."}, "notes": ["Our DFT code projects the states on free atoms' orbitals, made orthogonal by Löwdin's method, and our own script averages over energy, so counts and shares are approximate.", "A shell's centre is the mean energy of the middle 80% of its filled states, over all its element's atoms, and its marks are the means around their 10% and 90% points. Its count includes its share of the bonds, so a formally empty shell has one too.", "Energies are from the Fermi level, and states are counted down to −12 eV, or −17 for Sc 3d. A shell may have gaps between its marks, so its centre is a mean and needn't be a level. Weight in a distant band can pull a mark far out, and the centre too.", "Densities of states are of both spins, and are converged to about 5%, except beside narrow peaks and in dips. Those at the Fermi level are averaged over about 0.1 eV, so beside a steep edge they take in its tail.", "The rest of the states lies in shells that aren't named, such as most elements' outer s, or in no orbital, as between the atoms. Most metals' empty p shells aren't projected on, so their neighbours' counts and shares take in part of that weight.", "The d shell of Sc is wide enough to take in part of the neighbours' states, so its weight in the filled states and at the Fermi level can be too high.", "These states are calculated without spin–orbit coupling, which would split Pt 5d."], "values": {"filled_shells": {"Sc 3d": {"electrons_per_atom": 1.9, "centre_eV": -2.04, "lower_mark_eV": -4.3, "upper_mark_eV": -0.1}, "Pt 5d": {"electrons_per_atom": 9.0, "centre_eV": -3.69, "lower_mark_eV": -4.3, "upper_mark_eV": -3.1}}, "states_at_the_fermi_level_per_eV_per_atom": 0.93, "mean_states_per_eV_per_atom_in_ranges_from_the_fermi_level": {"−1.5 to 0 eV": 0.53, "−0.3 to 0 eV": 0.96, "0 to 0.3 eV": 0.72, "0 to 1.5 eV": 0.75}, "shares_at_the_fermi_level_percent": {"Sc 3d": 69, "Pt 5d": 6, "the rest": 25}, "states_at_the_fermi_level_per_eV_per_atom_of_its_element": {"Sc 3d": 1.29, "Pt 5d": 0.15}}, "structure": {"cell": {"a": 4.419, "b": 8.146, "c": 6.674}, "sites": [["Sc", "2a", 0, 0.0751, 0], ["Sc", "2a", 0, 0.3269, 0.3621], ["Sc", "2b", 0.5, 0.1824, 0.6706], ["Mg", "2b", 0.5, 0.4232, 0.0432], ["Pt", "2a", 0, 0.3492, 0.7657], ["Pt", "2b", 0.5, 0.1336, 0.2755]], "relaxed_in": "r²SCAN", "starting_structure": "a calculated one from the Alexandria database"}, "ground_state": {"method": "r²SCAN", "program": "our DFT code", "energy_above_hull_meV_per_atom": 17, "magnetic_order": "none"}, "notes_on_the_results": {"notes": ["Within 1.5 eV of the Fermi level the density of states, per eV and atom and averaged over about 0.1 eV, is highest (1.53) at +1.40 eV. Within 1.5 eV of the Fermi level it is lowest (0.27) at −0.90 eV."]}, "run_times": {"this_property": ["Our DFT code, r²SCAN single point with density of states (12 atoms, 240 k-points, 1,200-point k-mesh for the density of states): 73 s on 16 vCPUs (AMD EPYC)."]}}